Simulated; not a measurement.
{"formula": "NaCuAlF6", "space_group": "P-31c", "property": "refractive index and optical absorption", "method": {"name": "r²SCAN by independent particles, moved to HSE06's gap, without excitons, local fields, phonons or spin–orbit coupling", "program": "dft", "known_error": "We have no test on magnets, and in our tests on 54 other crystals with direct gaps over 1.2 eV, it missed the refractive index measured below the gap by 3% on average."}, "notes": ["The onsets share the error of HSE06's gap. In our tests on 44 magnetic insulators of 3d metals, HSE06 missed the measured gap, mostly an edge of absorption, by 0.7 eV on average, and was usually too wide.", "Coordinates of k are in the reciprocal axes of the conventional cell.", "The remaining notes are on the crystal's structure and ground state.", "r²SCAN can choose the wrong magnetic order, or give one to a crystal that really has none."], "caution": "Some of these results are doubtful; see the notes after them.", "structure": {"cell": {"a": 5.092, "c": 9.593}, "sites": [["Na", "2b", 0, 0, 0], ["Cu", "2c", "1/3", "2/3", 0.25], ["Al", "2d", "2/3", "1/3", 0.25], ["F", "12i", 0.031, 0.3796, 0.644]], "relaxed_in": "r²SCAN", "starting_structure": "a calculated one from the Alexandria database"}, "values": {"refractive_index_at_long_wavelengths": 1.38, "electronic_permittivity": 1.91, "refractive_index_at_589_nm": 1.39, "refractive_index_at_589_nm_by_polarisation": {"across c": 1.4, "along c": 1.37}, "birefringence_at_long_wavelengths": 0.047, "birefringence_at_589_nm": 0.05, "abbe_number": 94, "onset_of_direct_absorption_at_1_per_μm_eV": 4.47, "onset_above_band_gap_eV": 0.05, "onset_of_direct_absorption_at_10_per_μm_eV": 7.29, "direct_absorption_at_589_nm_per_μm": 0, "efficiency_of_an_ideal_solar_cell_0.5_μm_thick_by_direct_absorption_percent": 0.0}, "ground_state": {"method": "r²SCAN", "program": "dft", "energy_above_hull_meV_per_atom": 25, "magnetic_order": "ferromagnetic", "kind_of_order_is_decided_in_this_method": false}, "notes_on_the_results": {"notes": ["Every transition is moved up by 3.32 eV, which makes the least direct gap 4.47 eV, as in HSE06. The band gap in HSE06 is 4.42 eV, and without phonons nothing is absorbed between the two.", "The transition across r²SCAN's least direct gap, at a point near k = (0.39, −0.19, 0.5), is forbidden or nearly so: its Kane energy 2|p|²/m is under 0.01 eV. No transition at that point up to 3.0 eV higher has a mean Kane energy of 1 eV.", "Some polarisation reaches 1 per μm at 4.47 eV, but from 5.51 to 6.34 eV none does, and only at 6.39 eV do they all. By axis, it is first reached at 4.47 eV across c and 6.37 eV along c. In between, the strongest absorption falls back to 0.00 per μm, at 4.79 eV.", "Up to 11 eV, the mean ε₂, smoothed by 0.1 eV, has peaks of 0.70 at 8.2 eV, 0.57 at 9.0 eV and 0.45 at 9.7 eV.", "The shift exceeds the gap that it corrects, so the strength of the absorption near the edge is uncertain. Where that absorption is strong, the index is uncertain too, even at long wavelengths. In a magnet one shift for all transitions is crude, and those within an ion's own shell, which colour many such crystals, are missing. Its magnetic order, with its orbitals, has less symmetry than the given structure, and so adds to any difference between polarisations. Domains, or warmth, would average that part out.", "A weaker band lies below the main absorption, and the onset at 1 per μm may be either's.", "The remaining notes are on the crystal's structure and ground state.", "The magnetic order is undecided, since the lowest states are too close to rank with confidence.", "A distortion to a lower symmetry strains the crystal by up to 2.1% and shifts atoms by up to 0.08 Å, which is averaged out in the structure that is given.", "Without a U, the gap in r²SCAN of a compound with moments on an open d shell can be several times too narrow."]}, "run_times": {"this_property": ["HSE06 single point with band energies (18 atoms, 32 k-points, bands at 2 k-points, spin-polarised): 19 s on 16 vCPUs (AMD EPYC).", "r²SCAN single point with independent-particle optics (18 atoms, 180 k-points, 90-point k-mesh for the optics, 124 bands, k·p interpolation between the k-points, spin-polarised): 19 s on 16 vCPUs (AMD EPYC).", "r²SCAN single point with independent-particle optics (18 atoms, 180 k-points, 1 k-point for the optics, 23 empty bands, spin-polarised): 36 s on 16 vCPUs (Intel Xeon).", "Together these used 20 vCPU-minutes."]}}